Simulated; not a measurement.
{"material": "amorphous Si₀.₆Al₀.₄O₁.₁N₀.₄₇ on 4H-SiC", "family": "amorphous insulators on GaN and silicon carbide", "design": {"channel": "4H-SiC", "host": "Si", "guest": "Al", "share": 0.4, "nitrogen": 0.3}, "what": "one periodic stack of amorphous Si₀.₆Al₀.₄O₁.₁N₀.₄₇ and 4H-SiC(0001), with two interfaces", "formula": "Al18C120H24N24O57Si147", "method": "Quenched from the melt with the learned potential PET-MAD, and partly relaxed in r²SCAN with the channel's inner planes held. The barriers use this stack's line-up, HSE06 edges for the channel, and dielectric-dependent PBE0 edges for the vibrating glass. The channel is two mirrored halves, whose backs are capped with hydrogen and face each other across a gap.", "check_against_measurements": {"summary": "Barriers for holes were compared with 18 photoemission values from three groups, mostly of simple oxides on GaN. A change of insulator within one group's values was 0.63 eV off, against 1.03 eV for predicting no change, but among the metal oxides alone it was hardly better than predicting no change. Barriers for electrons failed the same check (1.6 eV off, no better than no change), and oxynitrides, the interface's own dipole and the other properties are unchecked.", "properties": {"barrier for holes": {"bar": "missed, with an error in a change of 0.63 eV, where 0.5 was allowed and predicting no change gives 1.03", "least_change_taken_as_resolved": "0.65 eV"}}, "failed": {"barrier for electrons": "an error in a change of 1.63 eV, against a bar of 0.50 and 1.60 for predicting no change"}}, "known_limit": "Against 12 measured cases on GaN and SiC, ten of this method's conduction edges were within about 0.8 eV, as often high as low. MgO's was about 3 eV too low, and that of an oxide of Al and Ti 1.5 eV too high. So a change in the barrier for electrons between insulators was no better than predicting none.", "caveats": ["By our own rule, a cell is partly crystallised if its cations' strongest Bragg peak is over half a perfect crystal's. Glassy ones have 0.15 to 0.4 of it, and some lie between.", "The hybrid's gaps of these glasses can miss those of real films by about 2 eV either way. Silica's is 9.9 eV against a measured 8.9 (Afanas'ev and Stesmans, 2000), and MgO's barriers on GaN are 2.3 eV for holes and 0.1 for electrons, against a measured 1.2 and 2.8 (Supardan and colleagues, 2019)."], "against_photoemission": "This very pair wasn't compared. In the check's SiO₂ on 4H-SiC, the insulator's conduction edge over the channel's valence edge is 0.13 eV above one group's measured value, and the barrier for holes is 0.88 eV above one group's measured value. Nitrogen moves the valence edge, and this design may miss by another amount.", "quench_ps": 13.8, "partly_crystallised": false, "strongest_bragg_peak_of_the_cations": 0.229, "barriers_ev": {"electrons": 0.571, "holes": 2.574}, "r2scan_gap_at_one_k_point_ev": 2.741, "largest_force_left_ev_angstrom": 0.056, "structure_from_learned_potential": {"lattice_angstrom": [[9.228, 5.328, 0.0], [-9.228, 5.328, 0.0], [0.0, 0.0, 44.812]], "sites_fractional": [["Si", 0.9988, 0.5056, 0.6112], ["Si", 0.1602, 0.8351, 0.612], ["Si", 0.9995, 0.0105, 0.611], ["Si", 0.1679, 0.3441, 0.6095], ["Si", 0.3338, 0.6713, 0.6093], ["Si", 0.3263, 0.1632, 0.6135], ["Si", 0.5019, 0.5026, 0.6109], ["Si", 0.6693, 0.8318, 0.612], ["Si", 0.4993, 0.0009, 0.6132], ["Si", 0.6684, 0.3328, 0.6151], ["Si", 0.8325, 0.6681, 0.6113], ["Si", 0.8325, 0.1717, 0.6122], ["C", 0.1655, 0.6717, 0.5967], ["C", 0.3314, 0.9999, 0.5989], ["C", 0.1684, 0.1734, 0.5973], ["C", 0.3369, 0.5052, 0.5964], ["C", 0.5033, 0.8372, 0.5985], ["C", 0.4982, 0.3305, 0.6003], ["C", 0.6676, 0.6674, 0.5963], ["C", 0.8306, 0.0029, 0.5978], ["C", 0.6642, 0.1673, 0.5987], ["C", 0.8306, 0.5003, 0.5981], ["C", 0.9971, 0.8391, 0.5976], ["C", 0.9977, 0.3381, 0.5964], ["Si", 0.166, 0.6675, 0.5551], ["Si", 0.333, 0.9999, 0.556], ["Si", 0.1673, 0.1678, 0.5553], ["Si", 0.334, 0.5006, 0.5548], ["Si", 0.5011, 0.8346, 0.5557], ["Si", 0.4997, 0.3322, 0.5565], ["Si", 0.6673, 0.6669, 0.555], ["Si", 0.8327, 0.0003, 0.5556], ["Si", 0.6663, 0.167, 0.5561], ["Si", 0.8324, 0.4993, 0.5558], ["Si", 0.9992, 0.8343, 0.5555], ["Si", 0.999, 0.3341, 0.5551], ["C", 0.1667, 0.5, 0.5414], ["C", 0.3333, 0.8333, 0.5414], ["C", 0.1667, 1.0, 0.5414], ["C", 0.3333, 0.3333, 0.5414], ["C", 0.5, 0.6667, 0.5414], ["C", 0.5, 0.1667, 0.5414], ["C", 0.6667, 0.5, 0.5414], ["C", 0.8333, 0.8333, 0.5414], ["C", 0.6667, 1.0, 0.5414], ["C", 0.8333, 0.3333, 0.5414], ["C", 0.0, 0.6667, 0.5414], ["C", 0.0, 0.1667, 0.5414], ["Si", 0.1667, 0.5, 0.4992], ["Si", 0.3333, 0.8333, 0.4992], ["Si", 0.1667, 1.0, 0.4992], ["Si", 0.3333, 0.3333, 0.4992], ["Si", 0.5, 0.6667, 0.4992], ["Si", 0.5, 0.1667, 0.4992], ["Si", 0.6667, 0.5, 0.4992], ["Si", 0.8333, 0.8333, 0.4992], ["Si", 0.6667, 1.0, 0.4992], ["Si", 0.8333, 0.3333, 0.4992], ["Si", 0.0, 0.6667, 0.4992], ["Si", 0.0, 0.1667, 0.4992], ["C", 0.1667, 0.6667, 0.4851], ["C", 0.3333, 0.0, 0.4851], ["C", 0.1667, 0.1667, 0.4851], ["C", 0.3333, 0.5, 0.4851], ["C", 0.5, 0.8333, 0.4851], ["C", 0.5, 0.3333, 0.4851], ["C", 0.6667, 0.6667, 0.4851], ["C", 0.8333, 0.0, 0.4851], ["C", 0.6667, 0.1667, 0.4851], ["C", 0.8333, 0.5, 0.4851], ["C", 0.0, 0.8333, 0.4851], ["C", 0.0, 0.3333, 0.4851], ["Si", 0.1667, 0.6667, 0.443], ["Si", 0.3333, 0.0, 0.443], ["Si", 0.1667, 0.1667, 0.443], ["Si", 0.3333, 0.5, 0.443], ["Si", 0.5, 0.8333, 0.443], ["Si", 0.5, 0.3333, 0.443], ["Si", 0.6667, 0.6667, 0.443], ["Si", 0.8333, 0.0, 0.443], ["Si", 0.6667, 0.1667, 0.443], ["Si", 0.8333, 0.5, 0.443], ["Si", 0.0, 0.8333, 0.443], ["Si", 0.0, 0.3333, 0.443], ["C", 1.0, 0.5, 0.4291], ["C", 0.1667, 0.8333, 0.4291], ["C", 0.0, 0.0, 0.4291], ["C", 0.1667, 0.3333, 0.4291], ["C", 0.3333, 0.6667, 0.4291], ["C", 0.3333, 0.1667, 0.4291], ["C", 0.5, 0.5, 0.4291], ["C", 0.6667, 0.8333, 0.4291], ["C", 0.5, 1.0, 0.4291], ["C", 0.6667, 0.3333, 0.4291], ["C", 0.8333, 0.6667, 0.4291], ["C", 0.8333, 0.1667, 0.4291], ["Si", 1.0, 0.5, 0.3868], ["Si", 0.1667, 0.8333, 0.3868], ["Si", 0.0, 0.0, 0.3868], ["Si", 0.1667, 0.3333, 0.3868], ["Si", 0.3333, 0.6667, 0.3868], ["Si", 0.3333, 0.1667, 0.3868], ["Si", 0.5, 0.5, 0.3868], ["Si", 0.6667, 0.8333, 0.3868], ["Si", 0.5, 1.0, 0.3868], ["Si", 0.6667, 0.3333, 0.3868], ["Si", 0.8333, 0.6667, 0.3868], ["Si", 0.8333, 0.1667, 0.3868], ["C", 0.1667, 0.6667, 0.3727], ["C", 0.3333, 0.0, 0.3727], ["C", 0.1667, 0.1667, 0.3727], ["C", 0.3333, 0.5, 0.3727], ["C", 0.5, 0.8333, 0.3727], ["C", 0.5, 0.3333, 0.3727], ["C", 0.6667, 0.6667, 0.3727], ["C", 0.8333, 0.0, 0.3727], ["C", 0.6667, 0.1667, 0.3727], ["C", 0.8333, 0.5, 0.3727], ["C", 0.0, 0.8333, 0.3727], ["C", 0.0, 0.3333, 0.3727], ["H", 0.1667, 0.6667, 0.3488], ["H", 0.3333, 0.0, 0.3488], ["H", 0.1667, 0.1667, 0.3488], ["H", 0.3333, 0.5, 0.3488], ["H", 0.5, 0.8333, 0.3488], ["H", 0.5, 0.3333, 0.3488], ["H", 0.6667, 0.6667, 0.3488], ["H", 0.8333, 0.0, 0.3488], ["H", 0.6667, 0.1667, 0.3488], ["H", 0.8333, 0.5, 0.3488], ["H", 0.0, 0.8333, 0.3488], ["H", 0.0, 0.3333, 0.3488], ["Si", 0.9983, 0.4983, 0.0011], ["Si", 0.1635, 0.8349, 1.0], ["Si", 0.999, 0.0031, 0.0004], ["Si", 0.1724, 0.3374, 1.0], ["Si", 0.3313, 0.6699, 0.9992], ["Si", 0.3328, 0.1671, 0.9974], ["Si", 0.5043, 0.5046, 0.9998], ["Si", 0.6662, 0.8329, 0.9999], ["Si", 0.4964, 0.0085, 0.9983], ["Si", 0.6703, 0.3346, 0.9998], ["Si", 0.8339, 0.6693, 0.9985], ["Si", 0.8353, 0.1663, 0.0004], ["C", 0.1647, 0.6672, 0.0137], ["C", 0.33, 0.0011, 0.0139], ["C", 0.1678, 0.1682, 0.0138], ["C", 0.3373, 0.506, 0.0136], ["C", 0.4996, 0.8382, 0.0119], ["C", 0.5017, 0.3347, 0.0125], ["C", 0.6691, 0.6691, 0.0145], ["C", 0.8316, 0.9999, 0.0141], ["C", 0.6683, 0.1676, 0.0139], ["C", 0.8338, 0.5033, 0.0141], ["C", 0.9981, 0.8355, 0.0137], ["C", 0.0021, 0.3337, 0.0143], ["Si", 0.1664, 0.6667, 0.0561], ["Si", 0.3327, 0.0005, 0.0558], ["Si", 0.1672, 0.1667, 0.0558], ["Si", 0.3342, 0.5013, 0.0559], ["Si", 0.4998, 0.8344, 0.0553], ["Si", 0.5002, 0.3333, 0.0554], ["Si", 0.6674, 0.6669, 0.0562], ["Si", 0.8328, 1.0, 0.0563], ["Si", 0.6667, 0.1665, 0.056], ["Si", 0.8331, 0.5008, 0.0561], ["Si", 0.9996, 0.8337, 0.056], ["Si", 0.0004, 0.3332, 0.0563], ["C", 0.1667, 0.5, 0.0701], ["C", 0.3333, 0.8333, 0.0701], ["C", 0.1667, 1.0, 0.0701], ["C", 0.3333, 0.3333, 0.0701], ["C", 0.5, 0.6667, 0.0701], ["C", 0.5, 0.1667, 0.0701], ["C", 0.6667, 0.5, 0.0701], ["C", 0.8333, 0.8333, 0.0701], ["C", 0.6667, 1.0, 0.0701], ["C", 0.8333, 0.3333, 0.0701], ["C", 0.0, 0.6667, 0.0701], ["C", 0.0, 0.1667, 0.0701], ["Si", 0.1667, 0.5, 0.1124], ["Si", 0.3333, 0.8333, 0.1124], ["Si", 0.1667, 1.0, 0.1124], ["Si", 0.3333, 0.3333, 0.1124], ["Si", 0.5, 0.6667, 0.1124], ["Si", 0.5, 0.1667, 0.1124], ["Si", 0.6667, 0.5, 0.1124], ["Si", 0.8333, 0.8333, 0.1124], ["Si", 0.6667, 1.0, 0.1124], ["Si", 0.8333, 0.3333, 0.1124], ["Si", 0.0, 0.6667, 0.1124], ["Si", 0.0, 0.1667, 0.1124], ["C", 0.1667, 0.6667, 0.1264], ["C", 0.3333, 0.0, 0.1264], ["C", 0.1667, 0.1667, 0.1264], ["C", 0.3333, 0.5, 0.1264], ["C", 0.5, 0.8333, 0.1264], ["C", 0.5, 0.3333, 0.1264], ["C", 0.6667, 0.6667, 0.1264], ["C", 0.8333, 0.0, 0.1264], ["C", 0.6667, 0.1667, 0.1264], ["C", 0.8333, 0.5, 0.1264], ["C", 0.0, 0.8333, 0.1264], ["C", 0.0, 0.3333, 0.1264], ["Si", 0.1667, 0.6667, 0.1686], ["Si", 0.3333, 0.0, 0.1686], ["Si", 0.1667, 0.1667, 0.1686], ["Si", 0.3333, 0.5, 0.1686], ["Si", 0.5, 0.8333, 0.1686], ["Si", 0.5, 0.3333, 0.1686], ["Si", 0.6667, 0.6667, 0.1686], ["Si", 0.8333, 0.0, 0.1686], ["Si", 0.6667, 0.1667, 0.1686], ["Si", 0.8333, 0.5, 0.1686], ["Si", 0.0, 0.8333, 0.1686], ["Si", 0.0, 0.3333, 0.1686], ["C", 1.0, 0.5, 0.1825], ["C", 0.1667, 0.8333, 0.1825], ["C", 0.0, 0.0, 0.1825], ["C", 0.1667, 0.3333, 0.1825], ["C", 0.3333, 0.6667, 0.1825], ["C", 0.3333, 0.1667, 0.1825], ["C", 0.5, 0.5, 0.1825], ["C", 0.6667, 0.8333, 0.1825], ["C", 0.5, 1.0, 0.1825], ["C", 0.6667, 0.3333, 0.1825], ["C", 0.8333, 0.6667, 0.1825], ["C", 0.8333, 0.1667, 0.1825], ["Si", 1.0, 0.5, 0.2248], ["Si", 0.1667, 0.8333, 0.2248], ["Si", 0.0, 0.0, 0.2248], ["Si", 0.1667, 0.3333, 0.2248], ["Si", 0.3333, 0.6667, 0.2248], ["Si", 0.3333, 0.1667, 0.2248], ["Si", 0.5, 0.5, 0.2248], ["Si", 0.6667, 0.8333, 0.2248], ["Si", 0.5, 1.0, 0.2248], ["Si", 0.6667, 0.3333, 0.2248], ["Si", 0.8333, 0.6667, 0.2248], ["Si", 0.8333, 0.1667, 0.2248], ["C", 0.1667, 0.6667, 0.2388], ["C", 0.3333, 0.0, 0.2388], ["C", 0.1667, 0.1667, 0.2388], ["C", 0.3333, 0.5, 0.2388], ["C", 0.5, 0.8333, 0.2388], ["C", 0.5, 0.3333, 0.2388], ["C", 0.6667, 0.6667, 0.2388], ["C", 0.8333, 0.0, 0.2388], ["C", 0.6667, 0.1667, 0.2388], ["C", 0.8333, 0.5, 0.2388], ["C", 0.0, 0.8333, 0.2388], ["C", 0.0, 0.3333, 0.2388], ["H", 0.1667, 0.6667, 0.2627], ["H", 0.3333, 0.0, 0.2627], ["H", 0.1667, 0.1667, 0.2627], ["H", 0.3333, 0.5, 0.2627], ["H", 0.5, 0.8333, 0.2627], ["H", 0.5, 0.3333, 0.2627], ["H", 0.6667, 0.6667, 0.2627], ["H", 0.8333, 0.0, 0.2627], ["H", 0.6667, 0.1667, 0.2627], ["H", 0.8333, 0.5, 0.2627], ["H", 0.0, 0.8333, 0.2627], ["H", 0.0, 0.3333, 0.2627], ["Al", 0.2561, 0.2655, 0.9388], ["Al", 0.9677, 0.3833, 0.7755], ["O", 0.5485, 0.2241, 0.7618], ["O", 0.5259, 0.5216, 0.647], ["O", 0.1745, 0.7952, 0.8584], ["N", 0.0409, 0.2129, 0.6978], ["N", 0.2424, 0.3541, 0.8455], ["O", 0.4819, 0.5479, 0.8647], ["O", 0.3711, 0.8921, 0.9211], ["O", 0.0118, 0.3685, 0.8102], ["Si", 0.6587, 0.8716, 0.8366], ["Si", 0.3851, 0.0674, 0.9364], ["O", 0.0738, 0.1925, 0.9198], ["Si", 0.8389, 0.3287, 0.9499], ["N", 0.8796, 0.3648, 0.7128], ["O", 0.3679, 0.8584, 0.8065], ["Si", 0.2926, 0.7153, 0.9298], ["O", 0.3192, 0.6741, 0.9626], ["O", 0.6826, 0.3213, 0.6513], ["O", 0.6352, 0.6715, 0.9131], ["O", 0.0886, 0.0115, 0.8113], ["Al", 0.379, 0.553, 0.8298], ["O", 0.844, 0.0045, 0.9101], ["N", 0.836, 0.9525, 0.7829], ["O", 0.5746, 0.4401, 0.7988], ["O", 0.2792, 0.7541, 0.7408], ["N", 0.9246, 0.5293, 0.7626], ["Si", 0.8863, 0.5234, 0.7244], ["N", 0.4019, 0.237, 0.8589], ["O", 0.6769, 0.8054, 0.6483], ["N", 0.9966, 0.6771, 0.7046], ["Al", 0.662, 0.6273, 0.7971], ["O", 0.0845, 0.9792, 0.6972], ["O", 0.4202, 0.3858, 0.7491], ["O", 0.0776, 0.0583, 0.8694], ["N", 0.5827, 0.8384, 0.8698], ["O", 0.6981, 0.3292, 0.9636], ["Al", 0.0805, 0.3868, 0.8451], ["N", 0.4943, 0.8332, 0.7012], ["N", 0.8286, 0.6602, 0.6506], ["Si", 0.4751, 0.3075, 0.7774], ["Si", 0.8476, 0.3177, 0.8791], ["O", 0.976, 0.4815, 0.8656], ["O", 0.298, 0.1306, 0.6502], ["N", 0.8142, 0.949, 0.7206], ["O", 0.8021, 0.203, 0.7671], ["Si", 0.7351, 0.0356, 0.7823], ["O", 0.8279, 0.9114, 0.8416], ["O", 0.3178, 0.1986, 0.7933], ["Al", 0.1664, 0.8402, 0.7252], ["O", 0.0878, 0.0944, 0.7473], ["O", 0.118, 0.649, 0.9205], ["N", 0.8487, 0.1761, 0.9607], ["Si", 0.9079, 0.9019, 0.8117], ["N", 0.3123, 0.9589, 0.6966], ["O", 0.6631, 0.0017, 0.8155], ["Si", 0.9619, 0.6813, 0.7832], ["O", 0.5289, 0.5287, 0.9633], ["Si", 0.0127, 0.1988, 0.6607], ["Al", 0.0569, 0.65, 0.8837], ["Al", 0.831, 0.8397, 0.7516], ["O", 0.1904, 0.3433, 0.9644], ["O", 0.3506, 0.3684, 0.908], ["Al", 0.0629, 0.3779, 0.7142], ["O", 0.2383, 0.0213, 0.9137], ["O", 0.4982, 0.9971, 0.6502], ["N", 0.332, 0.1683, 0.9595], ["Al", 0.1709, 0.0409, 0.7735], ["Si", 0.5117, 0.1776, 0.8757], ["N", 0.1553, 0.3617, 0.6474], ["Si", 0.67, 0.6714, 0.9485], ["Si", 0.345, 0.6837, 0.7159], ["N", 0.9412, 0.2317, 0.869], ["O", 0.9812, 0.0086, 0.9636], ["O", 0.6373, 0.6358, 0.6972], ["N", 0.8562, 0.7213, 0.8061], ["N", 0.8511, 0.183, 0.6504], ["Si", 0.2072, 0.9879, 0.6719], ["Al", 0.2383, 0.1805, 0.833], ["O", 0.9773, 0.4762, 0.9643], ["Si", 0.3119, 0.463, 0.7588], ["Al", 0.385, 0.8945, 0.7684], ["Si", 0.4707, 0.9732, 0.6861], ["O", 0.9875, 0.7611, 0.899], ["O", 0.2496, 0.6131, 0.8372], ["Al", 0.0038, 0.7267, 0.9393], ["O", 0.1475, 0.8247, 0.9638], ["N", 0.8291, 0.6744, 0.9587], ["Al", 0.7713, 0.2591, 0.6757], ["O", 0.0111, 0.0535, 0.6468], ["O", 0.8486, 0.3467, 0.9145], ["Si", 0.0064, 0.0614, 0.7152], ["N", 0.6381, 0.1062, 0.7046], ["O", 0.5901, 0.9503, 0.7573], ["N", 0.204, 0.5492, 0.6974], ["N", 0.3684, 0.6757, 0.9014], ["Si", 0.9243, 0.09, 0.9416], ["O", 0.4833, 0.035, 0.9632], ["O", 0.4067, 0.5991, 0.7366], ["O", 0.1342, 0.3964, 0.752], ["Si", 0.1752, 0.5262, 0.6605], ["Si", 0.3686, 0.3678, 0.8731], ["Si", 0.9878, 0.6724, 0.6658], ["Al", 0.5942, 0.5324, 0.7286], ["Si", 0.6555, 0.9561, 0.7186], ["O", 0.3202, 0.66, 0.6455], ["Si", 0.9788, 0.1174, 0.8876], ["O", 0.6881, 0.2722, 0.8663], ["O", 0.6786, 0.6634, 0.7573], ["O", 0.5127, 0.1779, 0.9121], ["Si", 0.5218, 0.6816, 0.8904], ["Si", 0.6705, 0.6577, 0.6624], ["O", 0.672, 0.816, 0.9632], ["Al", 0.4489, 0.8776, 0.8864], ["O", 0.098, 0.7072, 0.8032], ["O", 0.3451, 0.504, 0.7922], ["N", 0.0178, 0.533, 0.6503], ["O", 0.574, 0.71, 0.8175], ["Al", 0.1264, 0.9337, 0.8854], ["O", 0.9979, 0.8155, 0.757], ["O", 0.4527, 0.0133, 0.8645], ["N", 0.1291, 0.8327, 0.6503], ["Al", 0.6924, 0.2527, 0.7367], ["O", 0.7006, 0.4436, 0.7247], ["O", 0.2694, 0.9645, 0.7583], ["Si", 0.2291, 0.7496, 0.8263]]}, "structure_after_r2scan": {"lattice_angstrom": [[9.228, 5.328, 0.0], [-9.228, 5.328, 0.0], [0.0, 0.0, 44.812]], "sites_fractional": [["Si", 0.0005, 0.5013, 0.6111], ["Si", 0.1624, 0.8312, 0.6117], ["Si", 0.001, 0.0058, 0.6106], ["Si", 0.1693, 0.339, 0.6093], ["Si", 0.3351, 0.6675, 0.6092], ["Si", 0.3287, 0.159, 0.6136], ["Si", 0.5033, 0.4995, 0.6111], ["Si", 0.671, 0.8283, 0.612], ["Si", 0.5012, 0.9967, 0.6129], ["Si", 0.6699, 0.3288, 0.6152], ["Si", 0.8349, 0.6648, 0.6112], ["Si", 0.8344, 0.1672, 0.612], ["C", 0.167, 0.6679, 0.5966], ["C", 0.3337, 0.9967, 0.5989], ["C", 0.1704, 0.1695, 0.5973], ["C", 0.3382, 0.5018, 0.5965], ["C", 0.5045, 0.8334, 0.5985], ["C", 0.4996, 0.3277, 0.6007], ["C", 0.6691, 0.6641, 0.5965], ["C", 0.832, 0.999, 0.5976], ["C", 0.6658, 0.164, 0.5988], ["C", 0.8322, 0.4969, 0.5982], ["C", 0.9991, 0.8357, 0.5975], ["C", 0.9991, 0.3342, 0.5964], ["Si", 0.1663, 0.667, 0.555], ["Si", 0.3334, 0.9993, 0.556], ["Si", 0.1678, 0.1673, 0.5553], ["Si", 0.3343, 0.5, 0.5548], ["Si", 0.5013, 0.8338, 0.5556], ["Si", 0.4999, 0.3316, 0.5566], ["Si", 0.6675, 0.6664, 0.555], ["Si", 0.8326, 0.9995, 0.5555], ["Si", 0.6666, 0.1664, 0.5561], ["Si", 0.8326, 0.4987, 0.5557], ["Si", 0.9993, 0.8338, 0.5554], ["Si", 0.9991, 0.3336, 0.555], ["C", 0.1667, 0.5, 0.5414], ["C", 0.3333, 0.8333, 0.5414], ["C", 0.1667, 1.0, 0.5414], ["C", 0.3333, 0.3333, 0.5414], ["C", 0.5, 0.6667, 0.5414], ["C", 0.5, 0.1667, 0.5414], ["C", 0.6667, 0.5, 0.5414], ["C", 0.8333, 0.8333, 0.5414], ["C", 0.6667, 1.0, 0.5414], ["C", 0.8333, 0.3333, 0.5414], ["C", 0.0, 0.6667, 0.5414], ["C", 0.0, 0.1667, 0.5414], ["Si", 0.1667, 0.5, 0.4992], ["Si", 0.3333, 0.8333, 0.4992], ["Si", 0.1667, 1.0, 0.4992], ["Si", 0.3333, 0.3333, 0.4992], ["Si", 0.5, 0.6667, 0.4992], ["Si", 0.5, 0.1667, 0.4992], ["Si", 0.6667, 0.5, 0.4992], ["Si", 0.8333, 0.8333, 0.4992], ["Si", 0.6667, 1.0, 0.4992], ["Si", 0.8333, 0.3333, 0.4992], ["Si", 0.0, 0.6667, 0.4992], ["Si", 0.0, 0.1667, 0.4992], ["C", 0.1667, 0.6667, 0.4851], ["C", 0.3333, 0.0, 0.4851], ["C", 0.1667, 0.1667, 0.4851], ["C", 0.3333, 0.5, 0.4851], ["C", 0.5, 0.8333, 0.4851], ["C", 0.5, 0.3333, 0.4851], ["C", 0.6667, 0.6667, 0.4851], ["C", 0.8333, 0.0, 0.4851], ["C", 0.6667, 0.1667, 0.4851], ["C", 0.8333, 0.5, 0.4851], ["C", 0.0, 0.8333, 0.4851], ["C", 0.0, 0.3333, 0.4851], ["Si", 0.1667, 0.6667, 0.443], ["Si", 0.3333, 0.0, 0.443], ["Si", 0.1667, 0.1667, 0.443], ["Si", 0.3333, 0.5, 0.443], ["Si", 0.5, 0.8333, 0.443], ["Si", 0.5, 0.3333, 0.443], ["Si", 0.6667, 0.6667, 0.443], ["Si", 0.8333, 0.0, 0.443], ["Si", 0.6667, 0.1667, 0.443], ["Si", 0.8333, 0.5, 0.443], ["Si", 0.0, 0.8333, 0.443], ["Si", 0.0, 0.3333, 0.443], ["C", 1.0, 0.5, 0.4291], ["C", 0.1667, 0.8333, 0.4291], ["C", 0.0, 0.0, 0.4291], ["C", 0.1667, 0.3333, 0.4291], ["C", 0.3333, 0.6667, 0.4291], ["C", 0.3333, 0.1667, 0.4291], ["C", 0.5, 0.5, 0.4291], ["C", 0.6667, 0.8333, 0.4291], ["C", 0.5, 1.0, 0.4291], ["C", 0.6667, 0.3333, 0.4291], ["C", 0.8333, 0.6667, 0.4291], ["C", 0.8333, 0.1667, 0.4291], ["Si", 1.0, 0.5, 0.3868], ["Si", 0.1667, 0.8333, 0.3868], ["Si", 0.0, 0.0, 0.3868], ["Si", 0.1667, 0.3333, 0.3868], ["Si", 0.3333, 0.6667, 0.3868], ["Si", 0.3333, 0.1667, 0.3868], ["Si", 0.5, 0.5, 0.3868], ["Si", 0.6667, 0.8333, 0.3868], ["Si", 0.5, 1.0, 0.3868], ["Si", 0.6667, 0.3333, 0.3868], ["Si", 0.8333, 0.6667, 0.3868], ["Si", 0.8333, 0.1667, 0.3868], ["C", 0.1667, 0.6667, 0.3727], ["C", 0.3333, 0.0, 0.3727], ["C", 0.1667, 0.1667, 0.3727], ["C", 0.3333, 0.5, 0.3727], ["C", 0.5, 0.8333, 0.3727], ["C", 0.5, 0.3333, 0.3727], ["C", 0.6667, 0.6667, 0.3727], ["C", 0.8333, 0.0, 0.3727], ["C", 0.6667, 0.1667, 0.3727], ["C", 0.8333, 0.5, 0.3727], ["C", 0.0, 0.8333, 0.3727], ["C", 0.0, 0.3333, 0.3727], ["H", 0.1667, 0.6667, 0.3488], ["H", 0.3333, 0.0, 0.3488], ["H", 0.1667, 0.1667, 0.3488], ["H", 0.3333, 0.5, 0.3488], ["H", 0.5, 0.8333, 0.3488], ["H", 0.5, 0.3333, 0.3488], ["H", 0.6667, 0.6667, 0.3488], ["H", 0.8333, 0.0, 0.3488], ["H", 0.6667, 0.1667, 0.3488], ["H", 0.8333, 0.5, 0.3488], ["H", 0.0, 0.8333, 0.3488], ["H", 0.0, 0.3333, 0.3488], ["Si", 0.9964, 0.4993, 0.0019], ["Si", 0.1612, 0.8321, 0.9999], ["Si", 0.9967, 0.002, 0.0007], ["Si", 0.1721, 0.3366, 0.0004], ["Si", 0.3308, 0.6684, 0.9998], ["Si", 0.3314, 0.1648, 0.9976], ["Si", 0.5024, 0.5031, 0.0], ["Si", 0.6644, 0.8304, 1.0], ["Si", 0.4937, 0.0043, 0.9985], ["Si", 0.6672, 0.3332, 0.0004], ["Si", 0.8314, 0.6672, 0.9989], ["Si", 0.8329, 0.1673, 0.0014], ["C", 0.1639, 0.6661, 0.014], ["C", 0.3282, 0.9985, 0.0138], ["C", 0.1661, 0.1666, 0.0138], ["C", 0.3361, 0.5046, 0.014], ["C", 0.499, 0.8367, 0.0122], ["C", 0.4994, 0.3334, 0.0127], ["C", 0.6671, 0.6673, 0.0148], ["C", 0.8294, 0.9993, 0.0141], ["C", 0.6647, 0.1659, 0.0141], ["C", 0.8316, 0.5018, 0.0146], ["C", 0.9966, 0.8348, 0.0136], ["C", 0.0016, 0.3348, 0.0142], ["Si", 0.1662, 0.6664, 0.0562], ["Si", 0.3321, 0.9998, 0.0557], ["Si", 0.1669, 0.1662, 0.0558], ["Si", 0.3342, 0.5011, 0.0561], ["Si", 0.5, 0.8342, 0.0554], ["Si", 0.4998, 0.3332, 0.0555], ["Si", 0.6671, 0.6666, 0.0563], ["Si", 0.8322, 0.9996, 0.0563], ["Si", 0.6658, 0.166, 0.0561], ["Si", 0.8326, 0.5007, 0.0564], ["Si", 0.9993, 0.8337, 0.0559], ["Si", 0.0006, 0.3337, 0.0564], ["C", 0.1667, 0.5, 0.0701], ["C", 0.3333, 0.8333, 0.0701], ["C", 0.1667, 1.0, 0.0701], ["C", 0.3333, 0.3333, 0.0701], ["C", 0.5, 0.6667, 0.0701], ["C", 0.5, 0.1667, 0.0701], ["C", 0.6667, 0.5, 0.0701], ["C", 0.8333, 0.8333, 0.0701], ["C", 0.6667, 1.0, 0.0701], ["C", 0.8333, 0.3333, 0.0701], ["C", 0.0, 0.6667, 0.0701], ["C", 0.0, 0.1667, 0.0701], ["Si", 0.1667, 0.5, 0.1124], ["Si", 0.3333, 0.8333, 0.1124], ["Si", 0.1667, 1.0, 0.1124], ["Si", 0.3333, 0.3333, 0.1124], ["Si", 0.5, 0.6667, 0.1124], ["Si", 0.5, 0.1667, 0.1124], ["Si", 0.6667, 0.5, 0.1124], ["Si", 0.8333, 0.8333, 0.1124], ["Si", 0.6667, 1.0, 0.1124], ["Si", 0.8333, 0.3333, 0.1124], ["Si", 0.0, 0.6667, 0.1124], ["Si", 0.0, 0.1667, 0.1124], ["C", 0.1667, 0.6667, 0.1264], ["C", 0.3333, 0.0, 0.1264], ["C", 0.1667, 0.1667, 0.1264], ["C", 0.3333, 0.5, 0.1264], ["C", 0.5, 0.8333, 0.1264], ["C", 0.5, 0.3333, 0.1264], ["C", 0.6667, 0.6667, 0.1264], ["C", 0.8333, 0.0, 0.1264], ["C", 0.6667, 0.1667, 0.1264], ["C", 0.8333, 0.5, 0.1264], ["C", 0.0, 0.8333, 0.1264], ["C", 0.0, 0.3333, 0.1264], ["Si", 0.1667, 0.6667, 0.1686], ["Si", 0.3333, 0.0, 0.1686], ["Si", 0.1667, 0.1667, 0.1686], ["Si", 0.3333, 0.5, 0.1686], ["Si", 0.5, 0.8333, 0.1686], ["Si", 0.5, 0.3333, 0.1686], ["Si", 0.6667, 0.6667, 0.1686], ["Si", 0.8333, 0.0, 0.1686], ["Si", 0.6667, 0.1667, 0.1686], ["Si", 0.8333, 0.5, 0.1686], ["Si", 0.0, 0.8333, 0.1686], ["Si", 0.0, 0.3333, 0.1686], ["C", 1.0, 0.5, 0.1825], ["C", 0.1667, 0.8333, 0.1825], ["C", 0.0, 0.0, 0.1825], ["C", 0.1667, 0.3333, 0.1825], ["C", 0.3333, 0.6667, 0.1825], ["C", 0.3333, 0.1667, 0.1825], ["C", 0.5, 0.5, 0.1825], ["C", 0.6667, 0.8333, 0.1825], ["C", 0.5, 1.0, 0.1825], ["C", 0.6667, 0.3333, 0.1825], ["C", 0.8333, 0.6667, 0.1825], ["C", 0.8333, 0.1667, 0.1825], ["Si", 1.0, 0.5, 0.2248], ["Si", 0.1667, 0.8333, 0.2248], ["Si", 0.0, 0.0, 0.2248], ["Si", 0.1667, 0.3333, 0.2248], ["Si", 0.3333, 0.6667, 0.2248], ["Si", 0.3333, 0.1667, 0.2248], ["Si", 0.5, 0.5, 0.2248], ["Si", 0.6667, 0.8333, 0.2248], ["Si", 0.5, 1.0, 0.2248], ["Si", 0.6667, 0.3333, 0.2248], ["Si", 0.8333, 0.6667, 0.2248], ["Si", 0.8333, 0.1667, 0.2248], ["C", 0.1667, 0.6667, 0.2388], ["C", 0.3333, 0.0, 0.2388], ["C", 0.1667, 0.1667, 0.2388], ["C", 0.3333, 0.5, 0.2388], ["C", 0.5, 0.8333, 0.2388], ["C", 0.5, 0.3333, 0.2388], ["C", 0.6667, 0.6667, 0.2388], ["C", 0.8333, 0.0, 0.2388], ["C", 0.6667, 0.1667, 0.2388], ["C", 0.8333, 0.5, 0.2388], ["C", 0.0, 0.8333, 0.2388], ["C", 0.0, 0.3333, 0.2388], ["H", 0.1667, 0.6667, 0.2627], ["H", 0.3333, 0.0, 0.2627], ["H", 0.1667, 0.1667, 0.2627], ["H", 0.3333, 0.5, 0.2627], ["H", 0.5, 0.8333, 0.2627], ["H", 0.5, 0.3333, 0.2627], ["H", 0.6667, 0.6667, 0.2627], ["H", 0.8333, 0.0, 0.2627], ["H", 0.6667, 0.1667, 0.2627], ["H", 0.8333, 0.5, 0.2627], ["H", 0.0, 0.8333, 0.2627], ["H", 0.0, 0.3333, 0.2627], ["Al", 0.2551, 0.2614, 0.9395], ["Al", 0.9717, 0.3666, 0.7748], ["O", 0.5566, 0.2055, 0.7594], ["O", 0.5286, 0.5191, 0.6473], ["O", 0.2275, 0.766, 0.8601], ["N", 0.0447, 0.2014, 0.6977], ["N", 0.2452, 0.3238, 0.8437], ["O", 0.4795, 0.525, 0.8647], ["O", 0.3702, 0.8775, 0.9192], ["O", 0.0058, 0.3376, 0.8091], ["Si", 0.653, 0.8471, 0.835], ["Si", 0.3873, 0.0622, 0.9363], ["O", 0.068, 0.1904, 0.9215], ["Si", 0.8327, 0.3299, 0.9498], ["N", 0.8841, 0.3537, 0.7128], ["O", 0.3746, 0.8125, 0.8045], ["Si", 0.2991, 0.7049, 0.9298], ["O", 0.3226, 0.6724, 0.9635], ["O", 0.6849, 0.3154, 0.6515], ["O", 0.6372, 0.6647, 0.9127], ["O", 0.0964, 0.9948, 0.812], ["Al", 0.3872, 0.5244, 0.8284], ["O", 0.829, 0.0165, 0.9121], ["N", 0.8472, 0.9404, 0.783], ["O", 0.5841, 0.4192, 0.7965], ["O", 0.2887, 0.7344, 0.7401], ["N", 0.9386, 0.5205, 0.7628], ["Si", 0.8929, 0.5135, 0.7246], ["N", 0.4087, 0.2206, 0.8581], ["O", 0.6818, 0.8025, 0.6483], ["N", 0.0045, 0.6682, 0.7049], ["Al", 0.67, 0.607, 0.7964], ["O", 0.0927, 0.9717, 0.6962], ["O", 0.4284, 0.3674, 0.747], ["O", 0.0431, 0.0352, 0.8751], ["N", 0.563, 0.8087, 0.8666], ["O", 0.692, 0.3273, 0.964], ["Al", 0.0918, 0.3644, 0.8422], ["N", 0.5011, 0.8196, 0.7005], ["N", 0.8325, 0.6559, 0.6508], ["Si", 0.4834, 0.2889, 0.7747], ["Si", 0.8561, 0.3313, 0.8786], ["O", 0.9717, 0.4923, 0.8653], ["O", 0.3031, 0.1234, 0.6505], ["N", 0.8237, 0.9372, 0.7207], ["O", 0.807, 0.1857, 0.7658], ["Si", 0.7434, 0.0191, 0.7815], ["O", 0.8223, 0.8894, 0.841], ["O", 0.328, 0.1763, 0.791], ["Al", 0.1797, 0.8224, 0.725], ["O", 0.0976, 0.0797, 0.7468], ["O", 0.1231, 0.6315, 0.9212], ["N", 0.8482, 0.1842, 0.9619], ["Si", 0.9129, 0.8862, 0.8124], ["N", 0.319, 0.946, 0.6964], ["O", 0.6636, 0.9808, 0.8138], ["Si", 0.9721, 0.6684, 0.7845], ["O", 0.5256, 0.525, 0.9635], ["Si", 0.0154, 0.1899, 0.6606], ["Al", 0.0767, 0.6519, 0.8843], ["Al", 0.8416, 0.8282, 0.7516], ["O", 0.1931, 0.342, 0.9649], ["O", 0.344, 0.3459, 0.907], ["Al", 0.0678, 0.3663, 0.7138], ["O", 0.2421, 0.0161, 0.9141], ["O", 0.5031, 0.9899, 0.6499], ["N", 0.3311, 0.1624, 0.9596], ["Al", 0.1715, 0.013, 0.7728], ["Si", 0.5207, 0.167, 0.8755], ["N", 0.157, 0.354, 0.6474], ["Si", 0.6692, 0.6653, 0.9484], ["Si", 0.3542, 0.6667, 0.7147], ["N", 0.9499, 0.2431, 0.8698], ["O", 0.9751, 0.0085, 0.9638], ["O", 0.6459, 0.6329, 0.6972], ["N", 0.8624, 0.706, 0.8063], ["N", 0.8547, 0.1758, 0.6504], ["Si", 0.2149, 0.9788, 0.6717], ["Al", 0.2623, 0.1675, 0.8296], ["O", 0.9683, 0.4877, 0.9641], ["Si", 0.3185, 0.4416, 0.7572], ["Al", 0.395, 0.8705, 0.7679], ["Si", 0.4774, 0.9604, 0.6856], ["O", 0.9907, 0.7439, 0.9012], ["O", 0.2433, 0.565, 0.8342], ["Al", 0.9962, 0.6777, 0.9428], ["O", 0.139, 0.8099, 0.964], ["N", 0.8251, 0.6648, 0.9592], ["Al", 0.7741, 0.2511, 0.675], ["O", 0.0133, 0.0459, 0.6466], ["O", 0.8501, 0.3519, 0.9147], ["Si", 0.015, 0.0506, 0.7147], ["N", 0.6455, 0.0917, 0.7039], ["O", 0.5991, 0.9317, 0.7562], ["N", 0.2086, 0.5363, 0.6969], ["N", 0.3654, 0.6517, 0.9024], ["Si", 0.9179, 0.0943, 0.9432], ["O", 0.4782, 0.0236, 0.963], ["O", 0.4152, 0.5793, 0.7352], ["O", 0.1414, 0.3821, 0.7513], ["Si", 0.1768, 0.5181, 0.66], ["Si", 0.3671, 0.3438, 0.8725], ["Si", 0.9915, 0.666, 0.6657], ["Al", 0.6021, 0.5252, 0.7278], ["Si", 0.664, 0.9415, 0.7177], ["O", 0.3209, 0.6538, 0.6455], ["Si", 0.9676, 0.121, 0.8897], ["O", 0.6943, 0.2755, 0.8665], ["O", 0.6893, 0.6519, 0.7571], ["O", 0.5148, 0.1691, 0.912], ["Si", 0.5166, 0.6632, 0.8897], ["Si", 0.6753, 0.6544, 0.6622], ["O", 0.6708, 0.81, 0.9633], ["Al", 0.4223, 0.8486, 0.8819], ["O", 0.1014, 0.6914, 0.8068], ["O", 0.3527, 0.4731, 0.7908], ["N", 0.0201, 0.5264, 0.6504], ["O", 0.5761, 0.6841, 0.816], ["Al", 0.0838, 0.9303, 0.8977], ["O", 0.0109, 0.8064, 0.7587], ["O", 0.475, 0.0099, 0.8634], ["N", 0.1332, 0.8249, 0.6501], ["Al", 0.7016, 0.2339, 0.7357], ["O", 0.7103, 0.4393, 0.7247], ["O", 0.2783, 0.9407, 0.759], ["Si", 0.2388, 0.7128, 0.8258]]}, "definitions": "The barrier for holes is the channel's valence edge less the insulator's, and that for electrons is the insulator's conduction edge less the channel's. By our own rule, the glass's valence edge passes over one filled level for every 20 anions, which in oxides usually puts it 0.2 to 0.7 eV under the highest, and with nitrogen can put it further. Its conduction edge passes over up to as many empty levels that are spread over fewer than ten atoms.", "run_times": ["r²SCAN and HSE06 on the channel's crystal (8 atoms): 8 s on 16 vCPUs (Intel Xeon).", "melt, quench and vibrations of the glass with PET-MAD, 6 runs (123 atoms): 1,863 to 3,898 s each on 4 vCPUs (AMD EPYC).", "r²SCAN relaxation of the glass in the DFT code, 6 runs (123 atoms): 107 to 436 s each on 16 vCPUs (AMD EPYC, Intel Xeon).", "levels of the glass in the DFT code, once with HSE06 and twice with dielectric-dependent PBE0, 6 runs (123 atoms): 166 to 406 s each on 16 vCPUs (AMD EPYC, Intel Xeon).", "melt and quench of the insulator on the channel with PET-MAD, 10 runs (294 atoms): 638 to 1,647 s each on 16 vCPUs (AMD EPYC, Intel Xeon).", "r²SCAN relaxation of the stack in the DFT code, 10 runs (390 atoms): 145 to 636 s each on 16 vCPUs (AMD EPYC, Intel Xeon)."]}